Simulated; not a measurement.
{"material": "amorphous Nb₆₃Si₂₉Ti₈ oxide", "family": "optical oxide films and glasses", "design": {"base": "Nb", "second": "Si", "second_percent": 29, "third": "Ti", "third_percent": 8, "fourth": null, "fourth_percent": 0}, "nominal_atomic_percent": {"Nb": 19.0, "O": 69.83, "Si": 8.75, "Ti": 2.41}, "method": "One cell of this glass, which learned potentials quenched from the melt and DFT then relaxed. One cell's values scatter about the glass's. Springs kept the hot anions from pairing. So fast a quench leaves more disorder than a real glass has, and the composition may really crystallise or unmix. VASP then calculated the cells in r²SCAN+rVV10 at one k-point, without spin. A cell counts as relaxed if no force is over 0.15 eV/Å. A learned potential proposes how the ions follow a strain or a field, and directions in which it slides are pinned. That can leave one cell's modulus a fifth too high. The moduli are Voigt's averages, an upper bound. Neighbours are counted within 1.32 times the cation's usual distance to its three nearest anions, and their means are over the cations. The mean bond length averages each kind of bond's median. The formation energy is from the elements' crystals and molecules, whose runs had their own cutoff and k-meshes, with no correction. The electrons' responses are plain r²SCAN's. The spectrum is of independent electrons on a finer mesh, with the empty bands raised by HSE06's shift. Tauc's line is fitted where α is 30,000 to 200,000 per cm, and no gap is given where it ends well below the cells' lowest transitions. The index is at 633 nm, from ε∞ in a finite field, with that spectrum's dispersion.", "check_against_measurements": {"summary": "Against measurements on dense films and bulk glasses of oxides and oxynitrides, this method's mean error, and its root-mean-square error in a change, were: density 1% low and 5% (45 cases); Young's modulus 18% low and 21% (29 cases); index 1% high and 3% (34 cases); dielectric constant κ 3% low and 37% (76 cases); Tauc gap 13% low and 23% (31 cases, and 1 with no value). Over amorphous materials of all sorts, they were 1% high and 2% for 50 bond lengths, and 1% high and 13% for 53 coordination numbers. No formation energy or thermal conductivity was compared.", "properties": {"density": {"bar": "met", "least_change_taken_as_resolved": "12%"}, "Young's modulus": {"bar": "missed, with an error in a change of 21% (23% among films), against a bar of 11% and 64% for predicting no change", "least_change_taken_as_resolved": "26%"}, "refractive index": {"bar": "missed, with an error in a change of 4.1% among films, against a bar of 3.5% and 19% for predicting no change", "least_change_taken_as_resolved": "7%"}, "dielectric constant κ": {"bar": "missed, with an error in a change of 37% (45% among films), against a bar of 15% and 90% for predicting no change", "least_change_taken_as_resolved": "57%"}, "Tauc gap": {"bar": "missed, with an error in a change of 23%, against a bar of 9% and 39% for predicting no change", "least_change_taken_as_resolved": "26%"}, "mean bond length": {"bar": "missed, with an error in a change of 2.7% among films, against a bar of 2% and 22% for predicting no change", "least_change_taken_as_resolved": "4%"}, "mean coordination number": {"bar": "missed, with an error in a change of 13% (15% among films), against a bar of 10% and 69% for predicting no change", "least_change_taken_as_resolved": "17%"}}}, "atoms_in_the_cell": {"Nb": 20, "O": 72, "Si": 9, "Ti": 2}, "density_g_per_cm3": 3.847, "youngs_modulus_gpa": 66.482, "mean_coordination": 4.968, "mean_bond_length_angstrom": 1.865, "formation_energy_ev_per_atom": -2.885, "bulk_modulus_gpa": 38.501, "shear_modulus_gpa": 27.422, "failures": [], "structure_from_the_learned_potential": {"cubic_cell_side_angstrom": 11.294, "positions_angstrom": {"Nb": [[6.948, 4.888, 4.506], [6.163, 10.908, 6.206], [3.234, 5.863, 7.737], [2.399, 10.709, 6.753], [6.288, 7.168, 7.24], [6.304, 4.123, 1.205], [1.365, 10.529, 1.656], [11.011, 3.611, 0.826], [10.205, 3.758, 5.767], [4.229, 9.492, 3.423], [9.721, 2.283, 9.314], [4.957, 2.576, 10.233], [9.943, 10.697, 10.62], [4.76, 2.863, 6.503], [1.851, 6.239, 10.563], [8.584, 1.332, 1.465], [1.305, 2.537, 7.417], [11.025, 6.906, 7.201], [2.229, 9.771, 9.852], [6.77, 9.177, 0.708]], "O": [[9.182, 2.199, 5.291], [9.179, 6.292, 9.84], [0.632, 9.75, 3.276], [7.707, 6.273, 3.402], [6.207, 11.095, 8.07], [0.172, 7.249, 10.796], [1.844, 9.177, 0.655], [10.167, 7.168, 2.95], [0.721, 7.675, 5.816], [5.943, 1.383, 5.832], [3.068, 2.512, 10.173], [9.896, 1.415, 11.162], [1.403, 6.635, 3.586], [5.605, 9.947, 4.571], [10.253, 0.278, 3.981], [8.207, 10.861, 0.671], [7.932, 0.986, 3.232], [10.472, 8.092, 8.524], [7.019, 6.064, 8.51], [0.064, 5.097, 1.912], [10.512, 5.1, 7.127], [8.093, 11.035, 5.58], [4.19, 10.679, 6.46], [7.702, 5.152, 0.395], [8.373, 8.743, 4.035], [9.267, 7.337, 6.298], [0.635, 2.964, 5.654], [5.689, 0.843, 10.451], [3.957, 10.489, 9.418], [10.447, 9.703, 5.712], [2.909, 8.706, 4.72], [4.544, 4.651, 7.275], [2.012, 0.758, 7.957], [10.67, 4.988, 4.394], [9.879, 3.85, 10.648], [7.067, 8.905, 6.798], [2.732, 8.101, 9.954], [8.258, 4.486, 5.659], [6.407, 9.634, 10.176], [4.25, 7.777, 2.686], [5.151, 5.504, 1.785], [10.554, 2.591, 7.594], [3.396, 5.596, 9.594], [2.817, 6.256, 5.842], [7.406, 2.376, 0.686], [1.147, 2.34, 0.862], [0.617, 2.108, 9.544], [10.911, 10.854, 1.067], [6.19, 6.395, 5.599], [2.955, 6.531, 0.798], [9.259, 8.882, 10.622], [9.281, 0.415, 9.081], [1.265, 11.161, 5.32], [1.109, 4.634, 10.88], [8.056, 8.088, 1.562], [7.031, 3.794, 2.913], [4.889, 2.892, 0.857], [5.665, 9.927, 1.915], [8.227, 3.299, 8.929], [2.026, 4.07, 7.865], [6.035, 4.131, 10.281], [1.33, 6.479, 8.303], [0.257, 10.215, 9.857], [5.428, 3.862, 5.006], [5.14, 2.371, 8.291], [9.888, 2.709, 2.06], [2.087, 0.254, 11.161], [4.519, 7.397, 7.72], [3.091, 10.786, 2.718], [5.498, 7.719, 0.443], [1.893, 9.38, 7.891], [3.076, 2.27, 6.222]], "Si": [[8.835, 0.817, 4.566], [4.436, 6.877, 1.339], [8.59, 7.53, 2.978], [11.241, 5.999, 3.24], [1.73, 1.8, 10.725], [11.279, 10.477, 4.572], [2.047, 7.317, 4.921], [10.084, 7.597, 10.042], [5.545, 10.822, 9.517]], "Ti": [[8.77, 8.956, 5.758], [7.915, 4.971, 9.875]]}}, "structure_relaxed_by_dft": {"cubic_cell_side_angstrom": 11.318, "positions_angstrom": {"Nb": [[6.965, 4.912, 4.511], [6.166, 10.917, 6.218], [3.245, 5.877, 7.751], [2.394, 10.71, 6.754], [6.32, 7.192, 7.27], [6.33, 4.129, 1.201], [1.36, 10.55, 1.653], [11.045, 3.619, 0.835], [10.225, 3.766, 5.799], [4.236, 9.508, 3.42], [9.745, 2.282, 9.336], [4.975, 2.591, 10.244], [9.955, 10.711, 10.643], [4.781, 2.857, 6.512], [1.857, 6.255, 10.571], [8.608, 1.327, 1.473], [1.314, 2.536, 7.433], [11.046, 6.912, 7.223], [2.225, 9.789, 9.856], [6.781, 9.195, 0.71]], "O": [[9.199, 2.203, 5.327], [9.23, 6.291, 9.873], [0.618, 9.784, 3.278], [7.714, 6.299, 3.401], [6.198, 11.115, 8.083], [0.185, 7.281, 10.822], [1.839, 9.195, 0.657], [10.183, 7.181, 2.968], [0.712, 7.693, 5.84], [5.943, 1.368, 5.824], [3.08, 2.502, 10.168], [9.91, 1.405, 11.176], [1.399, 6.657, 3.605], [5.605, 9.939, 4.595], [10.259, 0.287, 3.993], [8.216, 10.882, 0.671], [7.946, 1.016, 3.244], [10.504, 8.103, 8.544], [7.052, 6.084, 8.54], [0.045, 5.1, 1.933], [10.523, 5.108, 7.166], [8.102, 11.062, 5.593], [4.193, 10.695, 6.481], [7.729, 5.172, 0.397], [8.398, 8.764, 4.058], [9.288, 7.362, 6.33], [0.633, 2.963, 5.67], [5.707, 0.858, 10.465], [3.96, 10.514, 9.447], [10.47, 9.728, 5.718], [2.895, 8.74, 4.722], [4.529, 4.653, 7.278], [2.004, 0.739, 7.959], [10.713, 5.01, 4.434], [9.909, 3.842, 10.677], [7.079, 8.937, 6.815], [2.756, 8.126, 9.98], [8.287, 4.498, 5.651], [6.418, 9.664, 10.201], [4.247, 7.792, 2.684], [5.178, 5.514, 1.78], [10.579, 2.618, 7.616], [3.413, 5.604, 9.611], [2.83, 6.296, 5.862], [7.437, 2.386, 0.689], [1.163, 2.355, 0.85], [0.615, 2.103, 9.561], [10.918, 10.876, 1.058], [6.223, 6.415, 5.629], [2.974, 6.54, 0.78], [9.27, 8.891, 10.642], [9.304, 0.415, 9.095], [1.257, 11.202, 5.33], [1.103, 4.655, 10.901], [8.086, 8.131, 1.57], [7.047, 3.807, 2.913], [4.896, 2.906, 0.84], [5.669, 9.932, 1.923], [8.257, 3.311, 8.947], [2.023, 4.079, 7.871], [6.069, 4.135, 10.297], [1.337, 6.485, 8.334], [0.249, 10.224, 9.88], [5.453, 3.88, 5.027], [5.175, 2.382, 8.298], [9.923, 2.703, 2.058], [2.075, 0.248, 11.167], [4.548, 7.406, 7.747], [3.096, 10.79, 2.713], [5.522, 7.729, 0.444], [1.885, 9.385, 7.903], [3.091, 2.268, 6.252]], "Si": [[8.84, 0.829, 4.585], [4.451, 6.888, 1.339], [8.608, 7.555, 2.988], [11.26, 6.014, 3.263], [1.74, 1.803, 10.736], [11.296, 10.512, 4.577], [2.041, 7.348, 4.939], [10.115, 7.614, 10.069], [5.549, 10.851, 9.539]], "Ti": [[8.791, 8.982, 5.781], [7.945, 4.983, 9.898]]}}, "run_times": ["melt and quench on the learned potential PET-MAD-S 1.6 (with VASP's single points, to correct its pressure), 6 runs (96 to 103 atoms): 7,867 to 10,096 s each on 4 vCPUs (AMD EPYC).", "r²SCAN+rVV10 relaxation in VASP, 6 runs (96 to 103 atoms): 541 to 1,697 s each on 16 vCPUs (AMD EPYC, Intel Xeon).", "r²SCAN response to a field in VASP, 4 runs (96 to 103 atoms): 1,957 to 4,944 s each on 16 vCPUs (AMD EPYC, Intel Xeon).", "r²SCAN response to a field in VASP (again, by damped steps, as the Born charges had missed their sum rule), 4 runs (96 to 103 atoms): 2,592 to 6,357 s each on 16 vCPUs (AMD EPYC, Intel Xeon).", "r²SCAN+rVV10 force constants in VASP, 4 runs (96 to 103 atoms): 453 to 1,666 s each on 16 vCPUs (AMD EPYC, Intel Xeon).", "r²SCAN+rVV10 elastic constants in VASP, 4 runs (96 to 103 atoms): 841 to 2,942 s each on 16 vCPUs (AMD EPYC, Intel Xeon).", "HSE06 levels in VASP, 4 runs (96 to 103 atoms): 221 to 410 s each on 16 vCPUs (AMD EPYC, Intel Xeon).", "r²SCAN optical spectrum in VASP, 4 runs (96 to 103 atoms): 1,117 to 2,119 s each on 16 vCPUs (AMD EPYC).", "r²SCAN+rVV10 elastic constants in VASP, with no result, 2 runs: 1,273 to 1,689 s each on 16 vCPUs (AMD EPYC, Intel Xeon)."]}